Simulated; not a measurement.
{"formula": "Ca2RuSn3", "space_group": "P6_3/mmc", "property": "Mössbauer parameters", "of": {"nucleus": "99Ru"}, "method": {"name": "r²SCAN", "program": "dft", "known_error": "In our tests its isomer shifts missed 11 measured ones by 0.06 mm/s on average, of a range of 1.9."}, "notes": ["The parameters are for atoms at rest. Velocities are for the γ ray of 89.4 keV. The coupling is eQVzz, for the excited level's tabulated quadrupole moment Q of +231 mb (Stone, IAEA, INDC(NDS)-0833, 2021).", "The isomer shift is against Ru metal, from the density at the nucleus by a straight line that is fitted to the measured shifts of 11 sites. Four of those are complex ions, which we calculated in salts of our own choice. We haven't compared this nucleus's calculated couplings with measured ones.", "Spin–orbit coupling is left out, which can move the gradients at and beside Sn. In our tests it moved some heavy elements' by next to nothing, and Bi's in Bi₂Se₃ by over half."], "caution": "The crystal's structure or ground state is in some doubt; see the notes after the results.", "values": {"sites": {"Ru": {"isomer_shift_mm_per_s": -0.68, "quadrupole_coupling_mm_per_s": 0.28, "Vzz_1e21_V_per_m2": 3.6, "asymmetry": 0, "Vzz_axis": "along c"}}}, "structure": {"cell": {"a": 6.047, "c": 8.839}, "sites": [["Ca", "4f", "1/3", "2/3", 0.054], ["Ru", "2a", 0, 0, 0], ["Sn", "6h", 0.834, 0.668, 0.25]], "relaxed_in": "r²SCAN", "starting_structure": "a calculated one from the Alexandria database"}, "ground_state": {"method": "r²SCAN", "program": "dft", "energy_above_hull_meV_per_atom": 71, "magnetic_order": "none"}, "notes_on_the_results": {"notes": ["By Löwdin's projections, Ru's d orbitals hold 7.59 electrons, and dxy + dx²−y² − (dxz + dyz)/2 − dz² is +0.20, with z along the axis of Vzz. These counts move charge from anions to cations, so they compare only between sites with like neighbours, and to about 0.03 electron. A positive imbalance makes Vzz more positive, but uneven p orbitals, which aren't counted, often outweigh it.", "The remaining notes are on the crystal's structure and ground state.", "The ground state's bands, in r²SCAN, touch or overlap only slightly, and that functional can close a real gap."]}, "run_times": {"this_property": ["r²SCAN single point with electric field gradients (12 atoms, 968 k-points): 10 s on 16 vCPUs (AMD EPYC).", "r²SCAN single point with electric field gradients (12 atoms, 384 k-points): 19 s on 4 vCPUs (AMD EPYC).", "r²SCAN single point (12 atoms, 384 k-points): 31 s on 4 vCPUs (AMD EPYC).", "Together these used 6.0 vCPU-minutes."]}}